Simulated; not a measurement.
{"formula": "La3BiSn4O14", "space_group": "R-3m", "property": "Mössbauer parameters", "of": {"nucleus": "119Sn"}, "method": {"name": "r²SCAN", "program": "dft", "known_error": "In our tests its isomer shifts missed 27 measured ones by 0.12 mm/s on average, and its splittings were typically a quarter off, and too large for tin(II)."}, "notes": ["The parameters are for atoms at rest. Velocities are for the γ ray of 23.87 keV. The splitting has the sign of eQVzz, for the excited level's tabulated quadrupole moment Q of −132 mb (Stone, IAEA, INDC(NDS)-0833, 2021). A site's number counts its element's sites in the structure's order.", "The isomer shift is against CaSnO₃ or SnO₂, from the density at the nucleus by a straight line that is fitted to the measured shifts of 27 sites. How well it ranks similar crystals hasn't been tested.", "Spin–orbit coupling is left out, which can move the gradients at and beside Bi and Sn. In our tests it moved some heavy elements' by next to nothing, and Bi's in Bi₂Se₃ by over half."], "structure": {"cell": {"a": 7.58, "c": 18.472}, "sites": [["La", "9d", 0.5, 0, 0.5], ["Bi", "3a", 0, 0, 0], ["Sn", "3b", 0, 0, 0.5], ["Sn", "9e", 0.5, 0, 0], ["O", "6c", 0, 0, 0.1237], ["O", "18h", 0.1369, 0.8631, 0.4435], ["O", "18h", 0.1366, 0.8634, 0.6931]], "relaxed_in": "r²SCAN", "starting_structure": "a guess, made by putting other elements into another crystal's structure, and relaxing or resizing it with learned potentials"}, "values": {"sites": {"Sn1": {"isomer_shift_mm_per_s": 0.13, "quadrupole_splitting_mm_per_s": -0.48, "Vzz_1e21_V_per_m2": 5.82, "asymmetry": 0, "Vzz_axis": "along c"}, "Sn2": {"isomer_shift_mm_per_s": 0.12, "quadrupole_splitting_mm_per_s": -0.46, "Vzz_1e21_V_per_m2": 5.5, "asymmetry": 0.11, "Vzz_axis": "at 64° to its shortest bond (to O)"}}, "mean_isomer_shift_mm_per_s": 0.13}, "ground_state": {"method": "r²SCAN", "program": "dft", "energy_above_hull_meV_per_atom": 2, "magnetic_order": "none"}, "notes_on_the_results": {"notes": ["By Löwdin's projections, Sn1's valence shell holds 0.83 s and 1.47 p electrons, of which the p orbital along the axis of Vzz holds 0.48 electrons, and the two across it 0.50 each on average; Sn2's valence shell holds 0.83 s and 1.48 p electrons, of which the p orbital along the axis of Vzz holds 0.48 electrons, and the two across it 0.50 each on average. These counts move charge from anions to cations, so they compare only between sites with like neighbours, and to about 0.03 electron. In our tests an imbalance of under 0.2 electron followed the gradient poorly. In a few test crystals an s electron was worth about +3.6 mm/s of shift, and a p electron −0.4.", "The remaining notes are on the crystal's structure and ground state.", "Without spin–orbit coupling, a wide gap in r²SCAN of an oxide of Bi is typically within about 10% of the measured edge of absorption."]}, "run_times": {"this_property": ["r²SCAN single point with electric field gradients (22 atoms, 5×5×5 k-mesh): 16 s on 4 vCPUs (AMD EPYC).", "r²SCAN single point (22 atoms, 5×5×5 k-mesh): 22 s on 4 vCPUs (AMD EPYC).", "Together these used 2.5 vCPU-minutes."]}}